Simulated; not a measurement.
{"formula": "Cs3VO3Se", "space_group": "P2_1/m", "property": "relaxed structure and formation energy", "method": {"name": "r²SCAN+rVV10", "program": "dft"}, "notes": ["The hull is built from a list of measured and predicted phases of these elements, in the same method. Most of those were relaxed by a learned potential and then loosely by DFT, which in a few left the potential's cell as it was.", "In our tests the cohesive energies of 22 transition metals missed by 0.4 eV per atom on average, and a compound carries its elements' errors in proportion.", "A label such as Cs1 counts that element's sites, in the structure's order.", "The formation energy is relative to bcc Cs, bcc V, O₂ molecules and trigonal Se.", "Our list of phases has no other structure of this formula, so none was compared.", "In a chromate or an alkali metal's vanadate, the gap in r²SCAN+rVV10 can be too wide, as four were by 15 to 23% in our tests."], "values": {"formation_energy_eV_per_atom": -2.201, "energy_above_hull_meV_per_atom": 0, "cohesive_energy_eV_per_atom": 4.52, "band_gap_eV": 3.14, "gap_is_direct": true, "least_direct_gap_eV": 3.14, "density_g_per_cm3": 4.56, "volume_Å3_per_atom": 26.24, "magnetic_order": "none", "dimensions_of_bonding": 3, "is_polar": false, "nearest_neighbours_Å": {"V–O": 1.69, "V–Se": 2.37, "Cs–O": 2.92}, "neighbours": {"Cs1": "4 O (2 at 3.08 and 2 at 3.28 Å), 3 Se (1 at 3.61 and 2 at 3.68 Å) and 1 V at 3.65 Å [1 more Se at 4.11 Å]", "Cs2": "8 O at 3.10 to 3.86 Å, 1 Se at 3.75 Å and 3 V (2 at 3.76 and 1 at 3.82 Å)", "Cs3": "3 O (1 at 2.92 and 2 at 2.95 Å) and 3 Se (1 at 3.64 and 2 at 3.76 Å)", "V": "3 O at 1.69 Å and 1 Se at 2.37 Å [VO₃Se tetrahedron]", "O1": "1 V at 1.69 Å and 5 Cs (4 at 2.92 to 3.23 and 1 at 3.86 Å)", "O2": "1 V at 1.69 Å and 5 Cs at 2.95 to 3.54 Å", "Se": "1 V at 2.37 Å and 7 Cs at 3.61 to 3.76 Å"}, "shortest_distances_of_other_pairs_Å": {"Cs–Cs": 3.89}, "lowest_mixture_of_other_formulas": [{"formula": "Cs4V2O7", "space_group": "C2/m", "share_of_atoms": 0.696, "formation_energy_eV_per_atom": -2.519, "structure_is_by_analogy": true}, {"formula": "Cs2Se", "space_group": "Pnma", "share_of_atoms": 0.161, "formation_energy_eV_per_atom": -1.319, "structure_is_from": "the Materials Project"}, {"formula": "Cs3VSe4", "space_group": "Pnma", "share_of_atoms": 0.143, "formation_energy_eV_per_atom": -1.328, "structure_is_from": "Alexandria"}], "energy_above_that_mixture_meV_per_atom": -45}, "structure": {"cell": {"a": 6.948, "b": 6.326, "c": 9.714, "beta": 100.49}, "sites": [["Cs", "2e", 0.1673, 0.25, 0.0328], ["Cs", "2e", 0.2425, 0.25, 0.5086], ["Cs", "2e", 0.7029, 0.25, 0.2377], ["V", "2e", 0.8136, 0.25, 0.7045], ["O", "2e", 0.6955, 0.25, 0.5368], ["O", "4f", 0.0464, 0.5313, 0.2614], ["Se", "2e", 0.5821, 0.25, 0.8566]], "relaxed_in": "r²SCAN+rVV10", "before_relaxation": {"source": "a guess, made by putting other elements into another crystal's structure, and relaxing or resizing it with learned potentials", "space_group": "P2_1/m", "cell": {"a": 7.225, "b": 6.392, "c": 9.718, "beta": 102.48}, "sites": [["Cs", "2e", 0.1773, 0.25, 0.0335], ["Cs", "2e", 0.2538, 0.25, 0.5063], ["Cs", "2e", 0.7217, 0.25, 0.2368], ["V", "2e", 0.8053, 0.25, 0.7067], ["O", "2e", 0.688, 0.25, 0.5351], ["O", "4f", 0.0568, 0.5327, 0.2569], ["Se", "2e", 0.5807, 0.25, 0.8538]]}}, "notes_on_the_results": {"notes": ["DFT reaches this structure both by itself and after a learned potential has taken the relaxation's first steps. No distortion of lower symmetry was looked for, except any that an order of spins or orbitals brings, so the crystal may be unstable against one.", "No moments survive from a start with parallel spins.", "The band gap is direct, at Γ."], "on_the_method": {"known_error": "On compounds with a large volume per atom in our tests, it missed measured formation enthalpies by 0.06 eV per atom and volumes by 1.7% on average. Its competing phases and elements may have used any of our builds. Put on one zero, their energies agreed within 0.13 meV per atom in nine of ten, but about one magnetic run in fifty ended in another state."}}, "run_times": {"relaxation_and_ground_state": ["The learned potential PET-OMat, first guess at the structure, which DFT may not use (16 atoms): 8 s on 4 vCPUs (AMD EPYC).", "r²SCAN+rVV10 single point, 3 runs (16 atoms): from 7 s (90 k-points) to 35 s (24 k-points, spin-polarised) on 16 vCPUs, summing to 50 s.", "r²SCAN+rVV10 relaxation, 2 runs (16 atoms): 9 s (24 k-points, 7 steps) and 9 s (18 k-points, 5 steps) on 16 vCPUs (Intel Xeon).", "r²SCAN+rVV10 single point with band energies, 3 runs (16 atoms, 24 k-points): from 8 s (bands at 30 k-points) to 11 s (bands at 72 k-points) on 16 vCPUs, summing to 28 s.", "Together these used 26 vCPU-minutes."]}}